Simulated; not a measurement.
{"formula": "SrF2", "space_group": "Fm-3m", "property": "a U for most anions' p and metals' d shells, and the gap", "method": {"name": "ACBN0, starting from the crystal as relaxed in r²SCAN", "program": "Octopus 16.4; Quantum ESPRESSO 7.5", "run_in": "PBEsol+U by ACBN0", "as_run": ["Octopus calculated a U, less its J, for each shell below, from its own orbitals and occupations by ACBN0, self-consistently in PBEsol, without spin or spin–orbit coupling and with no atom moved."], "by_quantity": ["band gap: PBEsol with ACBN0's U's"], "in_general": "ACBN0 gives most anions' p shells and most metals' filled or filling d shells a U, from their Hartree–Fock energy, self-consistently in PBEsol without spin–orbit coupling. Its orbitals aren't orthogonalised, which can change gaps by 1 eV. A magnet starts from its ground state's order, and its orbitals' states aren't searched. On 67 crystals, four magnetic, our tests missed measured gaps by 0.5 eV on average, and by up to 2.4. Octopus calculates the U's and the bands, and Quantum ESPRESSO checks the gap with the same U's. Our own scripts read the gaps from them."}, "notes": ["Octopus calculated a U, less its J, for each shell below, from its own orbitals and occupations by ACBN0, self-consistently in PBEsol, without spin or spin–orbit coupling and with no atom moved.", "Hubbard U: F 2p 10.29 eV. No other shell gets one. A state counts towards a U by its share on that shell, so the U is smaller, often by half, where the shell's band mixes with another.", "The band edges were sought on the k-mesh, and at the ground state's own edges and nearest valleys."], "structure": {"cell": {"a": 5.791}, "sites": [["Sr", "4a", 0, 0, 0], ["F", "8c", 0.25, 0.25, 0.25]], "relaxed_in": "r²SCAN", "starting_structure": "a measured one from the Crystallography Open Database"}, "values": {"band_gap_by_ACBN0_in_eV": 10.9, "mean_U_of_the_most_electronegative_anion's_p_shell_by_ACBN0_in_eV": 10.3}, "notes_on_the_results": {"notes": ["Band gap: those U's give 10.90 eV (Quantum ESPRESSO, which checks it, gives 10.94 eV). It is indirect, and the least direct one is 11.01 eV. In plain PBEsol, on the same structure, the gap is 6.85 eV."]}, "run_times": {"this_calculation": ["Octopus, PBEsol ACBN0 self-consistent DFT+U ground state with a second run without U (3 atoms, 4×4×4 k-mesh, 24×24×24 real-space grid): 50 s on 16 vCPUs (AMD EPYC)."]}}